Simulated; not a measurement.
{"formula": "Sr3ScBi3", "space_group": "C2/m", "property": "electric field gradients and quadrupole couplings", "method": {"name": "r²SCAN+rVV10", "program": "dft", "known_error": "In our tests on 74 crystals, 83 quadrupole couplings of various elements lay typically 10% from the measured ones, and within 25% four times in five, though small ones can be far off."}, "notes": ["The gradients are for atoms at rest. Vzz is the tensor's principal value of largest size. A coupling is the size of eQVzz/h, for the isotope's tabulated quadrupole moment Q (Stone, IAEA, INDC(NDS)-0833, 2021, and for Bi arXiv:2503.19488). A site's number counts its element's sites in the structure's order. The gradients are calculated with harder PAW data than usual, which can change the gradients at elements other than Bi by about a tenth.", "Spin–orbit coupling is left out, which can move the gradients at and beside Bi. In our tests it moved some heavy elements' by next to nothing, and Bi's in Bi₂Se₃ by over half.", "The remaining notes are on the crystal's structure and ground state.", "Without spin–orbit coupling, the gap in r²SCAN+rVV10 of a compound of Pb, Bi or Po can be far wider than the real one, as it is in PbTe and Bi₂Te₃.", "With spin–orbit coupling a gap in r²SCAN+rVV10 is usually too narrow, so it needn't be nearer the real one than the gap without."], "caution": "Some of these results are doubtful; see the notes after them.", "structure": {"cell": {"a": 9.334, "b": 14.138, "c": 8.293, "beta": 98.24}, "sites": [["Sr", "4g", 0, 0.1659, 0], ["Sr", "4h", 0, 0.2266, 0.5], ["Sr", "4i", 0.3996, 0, 0.1528], ["Sc", "4i", 0.1886, 0, 0.6423], ["Bi", "4i", 0.1041, 0, 0.2947], ["Bi", "8j", 0.1803, 0.335, 0.215]], "relaxed_in": "r²SCAN+rVV10", "starting_structure": "a calculated one from the Alexandria database"}, "values": {"sites": {"Sr1": {"Vzz_1e21_V_per_m2": 3.53, "asymmetry": 0.04, "isotope": "87Sr", "quadrupole_coupling_size_MHz": 26.0, "highest_NQR_line_MHz": 4.33}, "Sr2": {"Vzz_1e21_V_per_m2": -2.01, "asymmetry": 0.98, "isotope": "87Sr", "quadrupole_coupling_size_MHz": 14.8, "highest_NQR_line_MHz": 2.27}, "Sr3": {"Vzz_1e21_V_per_m2": -6.1, "asymmetry": 0.75, "isotope": "87Sr", "quadrupole_coupling_size_MHz": 45.0, "highest_NQR_line_MHz": 7.15}, "Sc": {"Vzz_1e21_V_per_m2": 2.46, "asymmetry": 0.11, "isotope": "45Sc", "quadrupole_coupling_size_MHz": 13.1, "highest_NQR_line_MHz": 2.8}, "Bi1": {"Vzz_1e21_V_per_m2": 27.2, "asymmetry": 0.34, "Vzz_axis": "along b", "isotope": "209Bi", "quadrupole_coupling_size_MHz": 278, "highest_NQR_line_MHz": 45.8}, "Bi2": {"Vzz_1e21_V_per_m2": -38.3, "asymmetry": 0.07, "Vzz_axis": "towards a neighbouring Sc", "isotope": "209Bi", "quadrupole_coupling_size_MHz": 390, "highest_NQR_line_MHz": 65.1}}}, "ground_state": {"method": "r²SCAN+rVV10", "program": "dft", "energy_above_hull_meV_per_atom": 66, "magnetic_order": "none"}, "notes_on_the_results": {"notes": ["By Löwdin's projections, Bi1's p orbital along the axis of Vzz holds 1.33 electrons, and the two across it 1.37 each on average; Bi2's p orbital along the axis of Vzz holds 1.38 electrons, and the two across it 1.34 each on average. These counts move charge from anions to cations, so they compare only between sites with like neighbours, and to about 0.03 electron. In our tests an imbalance of under 0.2 electron followed the gradient poorly.", "Where the asymmetry is near 1, Vzz's sign and axis say little."]}, "run_times": {"this_property": ["r²SCAN+rVV10 single point with electric field gradients (14 atoms, 80 k-points, 800 eV cutoff): 28 s on 16 vCPUs (AMD EPYC).", "r²SCAN+rVV10 single point (14 atoms, 80 k-points): 20 s on 16 vCPUs (AMD EPYC).", "Together these used 13 vCPU-minutes."]}}